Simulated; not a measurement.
{"formula": "LaYAu2", "space_group": "Amm2", "property": "plasma frequency and Fermi velocity", "method": {"name": "r²SCAN", "program": "The DFT code and BoltzTraP2 26.3.1", "known_error": "In our tests on 28 metals, its plasma frequencies missed the measured ones by 13% in the median and were mostly too high, most of all in the magnets Fe and FeSn, at 1.7 and 2.6 times the measured."}, "notes": ["BoltzTraP2 interpolated the bands from 318 irreducible k-points. The sums over the Fermi surface are at 300 K, without spin–orbit coupling. The plasma frequency is Drude's, unscreened. All electrons are taken to have one mean free path λ, which isn't calculated. Correlations that make electrons heavier are left out."], "structure": {"cell": {"a": 4.718, "b": 3.881, "c": 11.249}, "sites": [["La", "2a", 0, 0, 0], ["Y", "2b", 0.5, 0, 0.2735], ["Au", "2a", 0, 0, 0.7263], ["Au", "2b", 0.5, 0, 0.5505]], "relaxed_in": "r²SCAN", "starting_structure": "a calculated one from the Open Quantum Materials Database"}, "values": {"plasma_frequency_eV": 3.53, "rms_fermi_velocity_1e5_m_per_s": 4.46, "resistivity_times_mean_free_path_1e-16_ohm_m2": 18.3, "lowest_plasma_frequency_eV": 3.27, "highest_plasma_frequency_eV": 3.8, "resistivity_times_mean_free_path_along_best_axis_1e-16_ohm_m2": 15.4, "resistivity_times_mean_free_path_along_worst_axis_1e-16_ohm_m2": 20.5}, "ground_state": {"method": "r²SCAN", "program": "dft", "energy_above_hull_meV_per_atom": 20, "magnetic_order": "none"}, "notes_on_the_results": {"notes": ["The plasma frequency is 3.80 eV along b, 3.50 along a and 3.27 along c, with a root mean square of 3.53. On their own k-mesh, these sums have 0.62 states per eV and atom at the Fermi level.", "The resistivity times λ is 15.4 × 10⁻¹⁶ Ω m² along b, 20.0 along a and 20.5 along c, with a harmonic mean of 18.3."]}, "run_times": {"this_property": ["r²SCAN single point with band energies, 3 runs (4 atoms, 420 k-points): from 18 s (bands at 136 k-points) to 33 s (bands at 320 k-points) on 4 vCPUs (AMD EPYC), summing to 72 s.", "BoltzTraP2, band interpolation and Boltzmann transport, 2 runs (4 atoms, 4 bands): 7 s (136 irreducible k-points) and 7 s (318 irreducible k-points) on 4 vCPUs (AMD EPYC).", "Together these used 5.7 vCPU-minutes."]}}